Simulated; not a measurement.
{"formula": "Ag(BF4)F", "space_group": "P4/n", "property": "relaxed structure and formation energy", "method": {"name": "r²SCAN", "program": "dft", "known_error": "On oxides and halides in our tests, it missed measured formation enthalpies by 0.07 eV per atom and volumes by 1% on average. Its competing phases and elements may have used any of our builds. Put on one zero, their energies agreed within 0.13 meV per atom in nine of ten, but about one magnetic run in fifty ended in another state."}, "notes": ["A learned potential took the relaxation's first steps, and DFT finished it. No distortion of lower symmetry was looked for, except any that an order of spins or orbitals brings, so the crystal may be unstable against one.", "The hull is built from a list of measured and predicted phases of these elements, in the same method. Most of those were relaxed by a learned potential and then loosely by DFT, which in a few left the potential's cell as it was.", "In our tests the cohesive energies of 22 transition metals missed by 0.4 eV per atom on average, and a compound carries its elements' errors in proportion.", "A label such as F1 counts that element's sites, in the structure's order.", "The formation energy is relative to fcc Ag, α-rhombohedral B and F₂ molecules.", "Our list of phases has no other structure of this formula, so none was compared.", "Its gap is called direct or indirect in the zone of the magnetic cell, which is twice as large as the crystal's primitive cell and folds its bands.", "r²SCAN can choose the wrong magnetic order, or give one to a crystal that really has none."], "caution": "Some of these results are doubtful; see the notes after them.", "values": {"formation_energy_eV_per_atom": -2.325, "energy_above_hull_meV_per_atom": 0, "cohesive_energy_eV_per_atom": 4.25, "band_gap_eV": 0.87, "gap_is_direct": false, "least_direct_gap_eV": 0.93, "density_g_per_cm3": 4.01, "volume_Å3_per_atom": 12.63, "magnetic_order": "antiferromagnetic", "kind_of_order_is_decided_in_this_method": true, "net_moment_μB_per_formula_unit": 0.0, "dimensions_of_bonding": 3, "is_polar": false, "nearest_neighbours_Å": {"B–F": 1.4, "Ag–F": 2.02}, "neighbours": {"Ag": "6 F (2 at 2.02 and 4 at 2.34 Å, the nearest two 180° apart) [AgF₆ octahedron, uneven bonds]", "B": "4 F at 1.40 Å", "F1": "2 Ag at 2.02 Å (180° apart)", "F2": "1 B at 1.40 Å and 1 Ag at 2.34 Å (B–F–Ag 128°)"}, "lowest_mixture_of_other_formulas": [{"formula": "BF3", "space_group": "P2_1/c", "share_of_atoms": 0.571, "formation_energy_eV_per_atom": -2.998, "structure_is_from": "the Materials Project"}, {"formula": "AgF2", "space_group": "Pbca", "share_of_atoms": 0.429, "formation_energy_eV_per_atom": -1.328, "structure_is_from": "the Materials Project"}], "energy_above_that_mixture_meV_per_atom": -43}, "measured": ["Measured at an unlisted temperature: a = 6.699 Å and c = 4.012 Å (Casteel et al., Journal of Solid State Chemistry, 1992; COD 1509211). The relaxed volume is 1.7% smaller. In the measured cell, the relaxed fractional coordinates put every atom within 0.10 Å of its measured place.", "Measured: volume 12.86 Å³/atom (diffraction)."], "structure": {"origin_choice": 2, "cell": {"a": 6.624, "c": 4.032}, "sites": [["Ag", "2c", 0.25, 0.25, 0.182], ["B", "2a", 0.25, 0.75, 0], ["F", "2c", 0.25, 0.25, 0.6822], ["F", "8g", 0.0944, 0.6729, 0.801]], "relaxed_in": "r²SCAN", "before_relaxation": {"source": "a measured one from the Crystallography Open Database", "space_group": "P4/n", "origin_choice": 2, "cell": {"a": 6.699, "c": 4.012}, "sites": [["Ag", "2c", 0.25, 0.25, 0.1924], ["B", "2a", 0.25, 0.75, 0], ["F", "2c", 0.25, 0.25, 0.6934], ["F", "8g", 0.0914, 0.6864, 0.8016]]}}, "notes_on_the_results": {"notes": ["Through its 6 F, Ag shares corners with 2 Ag (Ag–F–Ag 180°) and 4 B. Through its 4 F, B shares corners with 4 Ag.", "The relaxed crystal is itself among the listed phases, one from the Materials Project, and the Materials Project or the COD lists a sample in its space group.", "Without a U, the gap in r²SCAN of a compound with moments on an open d shell can be several times too narrow."]}, "run_times": {"relaxation_and_ground_state": ["r²SCAN single point, 8 runs (14 atoms): from 5 s (144 k-points, light settings) to 13 s (144 k-points, spin-polarised, light settings) on 4 vCPUs, summing to 57 s.", "r²SCAN single point, 10 runs: from 4 s (28 atoms, 72 k-points, spin-polarised, light settings) to 22 s (28 atoms, 120 k-points, spin-polarised) on 16 vCPUs (AMD EPYC), summing to 81 s.", "r²SCAN relaxation, 3 runs (14 atoms, 216 k-points): from 6 s (2 steps) to 13 s (spin-polarised, 6 steps) on 16 vCPUs (AMD EPYC), summing to 28 s.", "r²SCAN single point, 3 runs (spin-polarised): from 43 s (14 atoms, 504 k-points) to 2.3 min (28 atoms, 120 k-points) on 16 vCPUs (AMD EPYC), summing to 4.5 min.", "r²SCAN single point with band energies, 2 runs (28 atoms, 120 k-points, spin-polarised): 32 s (bands at 29 k-points) and 46 s (bands at 114 k-points) on 16 vCPUs (AMD EPYC).", "Together these used 2.1 vCPU-hours."]}}